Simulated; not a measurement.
{"formula": "LaCeAsO2", "space_group": "I4mm", "property": "spin–orbit splittings at the band edges", "method": {"name": "r²SCAN with spin–orbit coupling", "program": "dft", "known_error": "In our tests on 11 semiconductors with no atom heavier than tellurium, r²SCAN's split-off energies were typically 5% under the measured ones (in Carrier and Wei, arXiv:cond-mat/0403409), while its gaps are usually too narrow, and its spin splittings have had only one test against measurement (Sakano et al., arXiv:1205.3005)."}, "notes": ["The bands, and so the gap, were made self-consistent with spin–orbit coupling, with no atom moved.", "Coordinates of k are in the reciprocal axes of the conventional cell."], "caution": "Some of these results are doubtful; see the notes after them.", "structure": {"cell": {"a": 3.912, "c": 12.587}, "sites": [["La", "2a", 0, 0, 0], ["Ce", "2a", 0, 0, 0.2974], ["As", "2a", 0, 0, 0.6544], ["O", "4b", 0, 0.5, 0.3907]], "relaxed_in": "r²SCAN", "starting_structure": "a calculated one from the Alexandria database"}, "values": {"r²SCAN_gap_without_the_coupling_eV": 0.29, "r²SCAN_gap_with_the_coupling_eV": 0.12, "valence_top_at": "near k = (0.03, 0, 0.03)", "conduction_bottom_at": "near k = (0.28, 0.28, 0)", "valence_spin_splitting_meV": 51, "valence_spin_splitting_coefficient_α_eV_Å": 0.62, "conduction_spin_splitting_meV": 110}, "ground_state": {"method": "r²SCAN", "program": "dft", "energy_above_hull_meV_per_atom": 25, "magnetic_order": "none"}, "notes_on_the_results": {"notes": ["In so narrow a gap the coupling may have inverted the bands, which this calculation doesn't check.", "r²SCAN's gap with the coupling, 0.12 eV, is well under HSE06's with spin–orbit coupling, 0.32, which can make the spin splittings many times too large.", "Without the coupling, neither edge is a threefold level that lies clear of the other bands, so no split-off energy is given.", "Spins at the valence edge: the band's two branches lie 51 meV apart. The edge lies 0.047 Å⁻¹ from Γ, where time reversal makes them meet, and 13 meV higher than the band there. Near Γ they part by 2αk, with a linear coefficient α of 0.62 eV Å across [0 0 1] and next to nothing along it. The two branches carry next to no spin. What they have is about 2% of a full spin, and its share on one axis, 50%, doesn't count.", "Spins at the conduction edge: the band's two branches lie 111 meV apart. The edge is a valley away from the k-points at which time reversal makes them meet, so it has no linear coefficient. Of such points the band comes nearest to the edge at the zone-boundary point k = (0.5, 0, 0.5), 79 meV higher, near which its branches part by 2αk, with α of 0.29 eV Å along [0 1 0], 0.06 along [2 0 −3], and next to nothing at right angles to both.", "The remaining notes are on the crystal's structure and ground state.", "One compound that might be among its lowest competing phases, Ce₁₆O₂₇ (from the Materials Project, space group P1, with 86 atoms in its primitive cell), went uncalculated, so the energy above the hull may be too low.", "In r²SCAN, a gap as narrow as this crystal's is often half the real one, or less."]}, "run_times": {"this_property": ["r²SCAN+SOC single point with band energies (5 atoms, 147 k-points, with a search for the band edges over many further k-points): 17 s on 16 vCPUs (Intel Xeon)."]}}